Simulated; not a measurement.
{"title": "Selective deposition: RuO₄ [ruthenium tetroxide] on a layer of the inhibitor Si(nBu)(OH)₃ [butyltrihydroxysilane] on amorphous SiO₂ with 4.1 OH per nm²", "layer": {"each_molecule_binds_by": "Si(nBu)(OH)₃ + H* → SiC₄H₁₁O₂* + H₂O", "molecules_in_the_full_cell": 4, "molecules_per_nm2": 2.8, "note": "The layer is taken as given here, whether or not it would form and last at a process's temperature."}, "notation": "A star marks what is bound to the surface, and an inhibitor's group is written as its formula in square brackets.", "series": [{"series": "Selective deposition: RuO₄ [ruthenium tetroxide] on a layer of Si(nBu)(OH)₃ [butyltrihydroxysilane] on each surface", "what_changes": "the surface"}, {"series": "Selective deposition: each precursor on a layer of Si(nBu)(OH)₃ [butyltrihydroxysilane] on amorphous SiO₂ with 4.1 OH per nm²", "what_changes": "the precursor"}, {"series": "Selective deposition: RuO₄ [ruthenium tetroxide] on a layer of each inhibitor on amorphous SiO₂ with 4.1 OH per nm²", "what_changes": "the inhibitor"}], "method": {"slab": "The slab was cut from a glass that the learned potential PET-MAD-S 1.6 quenched from the melt, and that r²SCAN+rVV10 relaxed to zero stress. Its lower part is held, and the cut bonds there are capped with H or OH. That potential chose which silanols to condense, and annealed the top, and r²SCAN+rVV10 then chose among several forms. Learned potentials proposed the layer's packing. For this record DFT relaxed all but the 34 held atoms of the slab's 169 (Si₃₃C₁₆H₅₂O₆₈), in a periodic cell of 12.05 by 12.04 Å at 91° (1.45 nm²) that is 30 Å high. Those atoms and that height are the full layer's.", "dft": "Plane-wave PAW DFT, with a cutoff of 540 eV (around which the plane waves fade out), the Γ point alone, Gaussian smearing of 0.01 eV and a dipole correction. Each gas is one molecule in a box, at the same cutoff. Structures were converged on r²SCAN+rVV10's own forces, to 0.05 eV/Å, or at worst 0.1, unless a doubt says otherwise, by our optimiser, in which a learned potential only chooses the next point. Each energy is then a single point with a search for lower electronic states, magnetic ones included. The values in HSE06-D3(BJ), optB88-vdW and rev-vdW-DF2 are such single points on r²SCAN+rVV10's structures, and not those methods' own minima or saddles.", "search": "The structures were proposed by the potential PET-MAD (PET-MAD-S 1.6, learned from r²SCAN without spin), with D3(BJ) added. For binding, the whole precursor was dropped on the layer from up to 32 starts, and the lowest were briefly annealed with the layer. A reaction's own start counts as bound too, unless the potential's way in to it has a hump that would hinder it. A lower start behind such a hump is noted, or listed as a reaction if it binds by over 1.8 eV. Each search's energies count from the lowest, in DFT, of a few forms of the layer alone, among them any lower one that it had itself made. These reactions were searched, unless a note says otherwise: the sort that is fastest on the clean face and up to two others, at the roomiest places that the layer leaves, and the likeliest of a few sorts of attack on the inhibitor. For each, the precursor was lowered into the layer from up to 32 starts, held with its bonds half made, and annealed. The lowest structures were climbed to saddles, or scanned along those bonds. Where the top was low, the precursor was also drawn back out by stages, to look for a higher point on its way in. DFT then converged the best path's top and its products, but didn't follow the path between them. A saddle has a negative curvature in DFT along the reacting bonds, and may have soft unstable motions besides. Where none was reached, the top is a structure that springs held, without the springs' energy, which can lie above or below the true saddle. Where the way in has a top too, the values are for the one whose free energy at 500 K is estimated to be higher, and each rate takes whichever is higher by its own method and temperature. A second learned potential also annealed some of the best structures, and its structure is used where DFT found that clearly lower. A lower pose or path, or another reaction altogether, may exist.", "states": "All of these are r²SCAN+rVV10's, unless a key names another method. An atom's number is its place in the cell, and a bonded neighbour is any atom within about 1.3 times the sum of the covalent radii, which at a saddle can be a mere contact. Energies count from the surface before the step, with any arriving gas far away. Atoms' moments are Hirshfeld's. A slab's gap and edges are those of the whole thin slab at its k-points, surface states and underside included, so they aren't the material's own. The dipole is the whole cell's, and is positive where its positive end is on top. The room above a site is the mean distance to the inhibitors' nearest heavy atom from points 1.5, 3 and 4.5 Å above it, each counted up to 6 Å. Positions are those of the precursor and the atoms that hold it, with the vacuum along +z.", "rates": "Rates are by transition-state theory, from each named method's energies on r²SCAN+rVV10's structures, with a value for each temperature. The spread is the range of the methods' logarithms. rev-vdW-DF2 and optB88-vdW are close kin, so their agreement shows little. Gases are ideal, with their translation, rigid rotation, symmetry number and spin. Calculated vibrations are r²SCAN+rVV10's harmonic ones, of the whole molecule and of the surface's light atoms that it engages. A small imaginary one counts as real, and any under 50 cm⁻¹ is raised to that. Vibrations from the clean face are r²SCAN+rVV10's harmonic ones for the same sort of state without the inhibitor, so they leave out any entropy that crowding takes. Estimated vibrations come from a rule of ours, which turns a gas's rigid motions into soft vibrations and is fitted to calculated ones, so their prefactors are only typical ones. On 919 calculated states, most of them outside that fit, it misses the free energy's thermal part by 12% on average (about 13-fold in a rate at 280 °C), and by far more with bulky ligands, so it's shifted to match a like calculated state where there is one. Every site is taken to cover 0.2 nm², to match the calculated one, to ignore its neighbours and to trap each molecule that strikes it while it's empty. Desorption follows from that by detailed balance. “At once” marks a constant over kT/h, about 10¹³ s⁻¹, where this theory fails and no spread is given. A reaction's rate is how fast an unreacted site is converted for good, if that were its only reaction. A product can fall back until its by-product leaves, or until a further step uses it up, which is assumed to take a second. Only the time that a site spends unreacted is counted, so a rate can exceed that step's. The rate includes the wait for a molecule, so it can't exceed the collisions, and methods that all reach that limit may still differ on the barrier. Tunnelling, other conformers and a weakly bound molecule's free gliding are left out, so the spread isn't the whole error. These are single steps on an ideal face, and not rates of growth."}, "known_errors": ["This method's transition states missed our check against measurements: r²SCAN+rVV10 put 18 of 19, mostly of small molecules on silicon and metals, lower against the gas than experiments do, and was off by 0.38 eV on average (76% of their mean size, or 3.7 decades in a rate at 250 °C), and rev-vdW-DF2 by 0.30 eV (59%). A second check judged r²SCAN+rVV10's mean errors by pass marks that we fixed beforehand. Its measurements are mostly of small molecules, and its desorptions mostly of weakly bound ones, near 200 K. The 55 free-energy barriers to desorption from metals were 22% off, mostly too high, which passes, but is no better than guessing one value for all (rev-vdW-DF2 was 30% off, mostly too low, and misses). Without Au and Ag r²SCAN+rVV10's error is 32%, which would miss. The 31 on bare oxides and graphite were 18% off, which passes (rev-vdW-DF2 was 29% off, and misses). The 20 prefactors of desorption were 1.5 decades off, mostly too high, which only just passes, but is no better than guessing one value for all. The 16 free-energy barriers to a first reaction on metals were 26% off, mostly too low, which misses (rev-vdW-DF2 was 26% off, mostly too low, and misses). The 14 free-energy barriers to a layer's decomposition on metals were 51% off, mostly too high, which misses, and is no better than guessing one value for all (rev-vdW-DF2 was 50% off, and misses). The worst was four times too high, in a perfect layer that left its fragments no free site, and 3 more layers gave no value. The 10 chances that a precursor reacts at a collision were 4.2 decades off, too high in 8, which misses, and is no better than guessing one value for all (rev-vdW-DF2 was 4.0 decades off, too high in 8, and misses). About half of those references are our estimates from the dose that saturates a face, whereas the calculation is for its best site. The 12 chances that H₂ or CH₄ reacts at a collision with a metal were 1.6 decades off, too high in 12, which passes (rev-vdW-DF2 was 1.0 decades off, too high in 10, and passes). The 43 full layers' densities were 27% off, which misses. On metals the outcome was right for 42 of 43 molecules that react on heating, and 18 of 27 that leave whole, which misses. Another 5 of its slowest cases hadn't ended. No rate was checked for a precursor of Mo, Ru or Hf, on a native oxide, or for any precursor on a layer.", "The layer is one packing in a small periodic cell, on an ideal slab, and a missing molecule repeats in every cell. A real layer has a range of gaps, and boundaries and dirt, and can spread aside to make room. A co-reactant can also change it, as by hydrolysing a silane's remaining ligands. So these numbers don't say whether a real film grows. No barrier in a layer has been checked against a measurement.", "Forty cases on layers were searched again, from another seed and with twice the effort. In r²SCAN+rVV10, 76 bound states moved by 0.06 eV on average (5% of the binding), and three were lower by 0.2 to 0.9 eV. 126 reactions' tops moved by 0.15 eV (13% of their mean distance from the gas's level): 12 were lower by 0.2 to 1.3 eV, and 14 higher by 0.2 to 1.0. So the fastest rate at 250 °C moved over a hundredfold on 17 of 75 faces. Both searches share their potentials and their rules for sites, and can miss the same path.", "Outside the rates, energies are electronic ones, extrapolated to no smearing, with no zero-point, thermal or entropy terms and no spin–orbit coupling. They hold for this slab and coverage, and the slab's size wasn't varied for this case.", "These are calculated steps on ideal slabs, and no forecast of whether or where a film grows, even where the methods agree. A rule that we built on such steps called 22 of 50 published cases of selective deposition rightly (44%), where always saying “no selectivity” gets 25.", "The SiO₂ slab isn't in its lowest form. The values here count from the slab as it was prepared, unless they say otherwise."], "doubts": ["This is one patch of 1.5 nm² of one glass, whose sites differ from each other and from other patches'. It has strained small rings, and hollows about 5 Å deep."], "on_the_full_layer": {"the_layer_alone": {"room_above_the_roomiest_site_Å": 2.5, "gap_eV": {"r²SCAN+rVV10": 5.04, "HSE06-D3(BJ)": 5.98}, "band_edges_from_the_vacuum_eV": {"r²SCAN+rVV10": {"highest_filled": -7.01, "lowest_empty": -1.97}, "HSE06-D3(BJ)": {"highest_filled": -7.7, "lowest_empty": -1.71}}, "dipole_e_Å": -0.55}, "binding": {"value": {"quantity": "adsorption energy of the whole precursor, which is negative where it binds", "eV": {"r²SCAN+rVV10": -0.47, "HSE06-D3(BJ)": -0.48, "optB88-vdW": -0.51, "rev-vdW-DF2": -0.32}, "agreement": "The slab's 4 methods with dispersion agree on the sign, and span 0.19 eV, or 40% of r²SCAN+rVV10's value."}, "held_by": "no bond or hydrogen bond, going by distances", "shortest_distances_Å": {"its O to the face's Si": 3.18}, "height_of_its_Ru_above_the_undisturbed_layer's_highest_heavy_atom_Å": -2.8, "bader_charge_of_the_bound_molecule_e": -0.06}, "reactions": [{"sort": "addition of the face's O–H to its oxo ligand", "equation": "O–H* + RuO₄ → O–RuO₃(OH)*", "outcome": "DFT converged a saddle, which in the learned potential leads from the whole precursor to the products. On the way in between the inhibitors, the potential found no hump that lay above both its own top of the reaction and a level 1.1 eV under the gas.", "values": [{"quantity": "energy of the saddle, from the layer and the gas apart", "eV": {"r²SCAN+rVV10": 0.98, "HSE06-D3(BJ)": 1.21, "optB88-vdW": 0.99, "rev-vdW-DF2": 1.19}, "agreement": "The slab's 4 methods with dispersion agree on the sign, and span 0.23 eV, or 23% of r²SCAN+rVV10's value."}, {"quantity": "barrier, from the bound precursor to the saddle", "eV": {"r²SCAN+rVV10": 1.45, "HSE06-D3(BJ)": 1.7, "optB88-vdW": 1.5, "rev-vdW-DF2": 1.52}, "agreement": "The slab's 4 methods with dispersion span 0.25 eV, or 17% of r²SCAN+rVV10's value."}, {"quantity": "that top less the same reaction's on the clean face, each from its own reactants apart, in its own cell and at its own best site, which needn't be the same one", "eV": {"r²SCAN+rVV10": 0.34, "HSE06-D3(BJ)": 0.41, "optB88-vdW": 0.46, "rev-vdW-DF2": 0.48}, "agreement": "The slab's 4 methods with dispersion agree on the sign, and span 0.14 eV, or 41% of r²SCAN+rVV10's value."}, {"quantity": "reaction energy with all the products on the surface, from the layer and the gas apart", "eV": {"r²SCAN+rVV10": 0.77, "HSE06-D3(BJ)": 1.02, "optB88-vdW": 0.78, "rev-vdW-DF2": 1.03}, "agreement": "The slab's 4 methods with dispersion agree on the sign, and span 0.26 eV, or 34% of r²SCAN+rVV10's value."}], "states": [{"state": "the reaction's top", "energy_eV": 0.98, "lengths_Å": {"H91–O172": 1.08, "Ru170–O90": 2.22, "O90–H91": 1.37}, "height_of_its_Ru_above_the_undisturbed_layer's_highest_heavy_atom_Å": -4.1, "bonded_neighbours_Å": {"O90": "Si69 1.59, Ru170 2.22", "H91": "O172 1.08", "Ru170": "O174 1.68, O171 1.68, O173 1.68, O172 1.82, O90 2.22", "O172": "H91 1.08, Ru170 1.82"}, "bader_charges_e": {"O90": -1.45, "H91": 0.65, "Ru170": 2.43, "O172": -0.89}, "gap_eV": {"r²SCAN+rVV10": 0.74, "HSE06-D3(BJ)": 1.5}, "dipole_e_Å": -0.38}, {"state": "the products on the surface", "energy_eV": 0.77, "lengths_Å": {"H91–O172": 0.98, "Ru170–O90": 1.98, "O90–H91": 1.84}, "height_of_its_Ru_above_the_undisturbed_layer's_highest_heavy_atom_Å": -4.4, "bonded_neighbours_Å": {"O90": "Si69 1.60, Ru170 1.98", "H91": "O172 0.98", "Ru170": "O174 1.68, O171 1.68, O173 1.70, O172 1.91, O90 1.98", "O172": "H91 0.98, Ru170 1.91"}, "bader_charges_e": {"O90": -1.37, "H91": 0.63, "Ru170": 2.44, "O172": -0.96}, "gap_eV": {"r²SCAN+rVV10": 1.18, "HSE06-D3(BJ)": 2.05}, "dipole_e_Å": -0.55}]}, {"sort": "an attack at a C–H bond of the inhibitor's, whose carbon is bonded to C and Si", "equation": "[C₄H₁₀O₂Si]H* + RuO₄ → [C₄H₁₀O₂Si]ORuO₂(OH)*", "outcome": "DFT converged a saddle, which in the learned potential leads from the whole precursor to the products. On the way in between the inhibitors, the potential found no hump that lay above both its own top of the reaction and a level 1.1 eV under the gas.", "values": [{"quantity": "energy of the saddle, from the layer and the gas apart", "eV": {"r²SCAN+rVV10": 0.7, "HSE06-D3(BJ)": 0.73, "optB88-vdW": 0.64, "rev-vdW-DF2": 0.78}, "agreement": "The slab's 4 methods with dispersion agree on the sign, and span 0.14 eV, or 20% of r²SCAN+rVV10's value."}, {"quantity": "barrier, from the bound precursor to the saddle", "eV": {"r²SCAN+rVV10": 1.18, "HSE06-D3(BJ)": 1.21, "optB88-vdW": 1.15, "rev-vdW-DF2": 1.1}, "agreement": "The slab's 4 methods with dispersion span 0.11 eV, or 9% of r²SCAN+rVV10's value."}, {"quantity": "reaction energy with all the products on the surface, from the layer and the gas apart", "eV": {"r²SCAN+rVV10": -0.85, "HSE06-D3(BJ)": -1.53, "optB88-vdW": -0.73, "rev-vdW-DF2": -0.56}, "agreement": "The slab's 4 methods with dispersion agree on the sign, and span 0.97 eV, or 114% of r²SCAN+rVV10's value."}], "states": [{"state": "the reaction's top", "energy_eV": 0.7, "lengths_Å": {"H147–O171": 1.15, "C138–O172": 2.36, "C138–H147": 1.44}, "height_of_its_Ru_above_the_undisturbed_layer's_highest_heavy_atom_Å": 1.1, "bonded_neighbours_Å": {"C138": "H146 1.09, C137 1.50, Si134 1.86", "H147": "O171 1.15", "O171": "H147 1.15, Ru170 1.78", "O172": "Ru170 1.73"}, "bader_charges_e": {"C138": -0.82, "H147": 0.41, "O171": -0.81, "O172": -0.64}, "gap_eV": {"r²SCAN+rVV10": 1.75, "HSE06-D3(BJ)": 2.73}, "dipole_e_Å": -1.17}, {"state": "the products on the surface", "energy_eV": -0.85, "lengths_Å": {"H147–O171": 0.97, "C138–O172": 1.43, "C138–H147": 2.71}, "height_of_its_Ru_above_the_undisturbed_layer's_highest_heavy_atom_Å": 0.8, "bonded_neighbours_Å": {"C138": "H146 1.11, O172 1.43, C137 1.53, Si134 1.88", "H147": "O171 0.97", "O171": "H147 0.97, Ru170 1.88", "O172": "C138 1.43, Ru170 1.88"}, "bader_charges_e": {"C138": -0.23, "H147": 0.58, "O171": -0.99, "O172": -0.94}, "gap_eV": {"r²SCAN+rVV10": 1.46, "HSE06-D3(BJ)": 2.83}, "dipole_e_Å": -1.26}], "positions_Å": {"the reaction's top": "Si134 8.13 3.03 17.64; C137 9.21 0.41 18.53; C138 8.32 1.59 18.81; H146 7.36 1.32 19.24; H147 9.27 2.45 19.49; Ru170 9.67 2.55 21.75; O171 10.11 2.96 20.07; O172 8.28 1.71 21.16; O173 10.77 1.47 22.42; O174 9.23 3.92 22.62"}}], "rates": {"celsius": [150, 250, 350], "gas_pressure_Pa": 10, "log10_collisions_with_a_site_per_second": [4.3, 4.3, 4.2], "the_whole_molecule": {"vibrations": "estimated", "entropy_of_adsorption_J_per_mol_K_at_250_C_and_1_bar": -141, "desorption": {"log10_prefactor_per_second_at_250_C": 15.4, "arrhenius_activation_energy_eV_at_250_C": {"r²SCAN+rVV10": 0.36, "optB88-vdW": 0.39, "HSE06-D3(BJ)": 0.37}, "log10_rate_constant_per_second": {"r²SCAN+rVV10": [11.1, 11.9, 12.5], "rev-vdW-DF2": [12.9, "at once", "at once"], "optB88-vdW": [10.7, 11.6, 12.2], "HSE06-D3(BJ)": [11.0, 11.9, 12.4], "spread": [2.2, null, null]}}, "log10_share_of_sites_taken_if_it_did_not_react": {"r²SCAN+rVV10": [-6.8, -7.7, -8.3], "rev-vdW-DF2": [-8.6, -9.1, -9.5], "optB88-vdW": [-6.4, -7.4, -8.0], "HSE06-D3(BJ)": [-6.7, -7.6, -8.2], "spread": [2.2, 1.7, 1.5]}}, "reactions": [{"equation": "O–H* + RuO₄ → O–RuO₃(OH)*", "note": "By r²SCAN+rVV10 at 150 °C its product mostly falls back, so its rate rests on the assumed further step, and would be higher if that is quicker.", "vibrations": "from the clean face and estimated", "over_its_transition_state_from_the_bound_molecule": {"log10_prefactor_per_second_at_250_C": 11.2, "log10_rate_constant_per_second": {"r²SCAN+rVV10": [-4.3, -1.4, 0.6], "rev-vdW-DF2": [-5.1, -2.0, 0.1], "optB88-vdW": [-4.8, -1.8, 0.3], "HSE06-D3(BJ)": [-7.2, -3.7, -1.3], "spread": [2.9, 2.3, 1.9]}}, "log10_rate_per_site_per_second_if_it_were_the_only_reaction": {"r²SCAN+rVV10": [-22.2, -20.3, -19.0], "rev-vdW-DF2": [-25.3, -22.8, -21.1], "optB88-vdW": [-22.4, -20.4, -19.1], "HSE06-D3(BJ)": [-25.2, -22.7, -21.0], "spread": [3.1, 2.5, 2.1]}}, {"equation": "[C₄H₁₀O₂Si]H* + RuO₄ → [C₄H₁₀O₂Si]ORuO₂(OH)*, where the inhibitor's group is in square brackets", "note": "By r²SCAN+rVV10 at 350 °C its product mostly falls back, so its rate rests on the assumed further step, and would be higher if that is quicker.", "vibrations": "calculated and estimated", "over_its_transition_state_from_the_bound_molecule": {"log10_prefactor_per_second_at_250_C": 12.3, "arrhenius_activation_energy_eV_at_250_C": {"r²SCAN+rVV10": 1.06, "rev-vdW-DF2": 0.98, "optB88-vdW": 1.03, "HSE06-D3(BJ)": 1.09}, "log10_rate_constant_per_second": {"r²SCAN+rVV10": [-0.3, 2.1, 3.7], "rev-vdW-DF2": [0.6, 2.8, 4.4], "optB88-vdW": [0.0, 2.4, 4.0], "HSE06-D3(BJ)": [-0.7, 1.8, 3.5], "spread": [1.3, 1.0, 0.9]}}, "log10_reverse_rate_constant_per_second": {"r²SCAN+rVV10": [-4.2, -0.9, 1.4], "rev-vdW-DF2": [-1.6, 1.2, 3.1], "optB88-vdW": [-2.0, 0.9, 2.8], "HSE06-D3(BJ)": [-12.6, -7.7, -4.4], "spread": [11.0, 8.9, 7.5]}, "log10_rate_of_first_reaching_its_product_per_site_per_second": {"r²SCAN+rVV10": [-7.1, -5.6, -4.5], "rev-vdW-DF2": [-8.0, -6.3, -5.1], "optB88-vdW": [-6.4, -5.0, -4.0], "HSE06-D3(BJ)": [-7.4, -5.8, -4.7], "spread": [1.6, 1.3, 1.1]}, "log10_rate_per_site_per_second_if_it_were_the_only_reaction": {"r²SCAN+rVV10": [-7.1, -5.6, -5.9], "rev-vdW-DF2": [-8.0, -7.5, -8.2], "optB88-vdW": [-6.4, -5.9, -6.8], "HSE06-D3(BJ)": [-7.4, -5.8, -4.7], "spread": [1.6, 1.9, 3.5]}}]}}, "on_the_layer_with_one_molecule_missing": {"doubts": ["Some of these results are doubtful; see the notes after them."], "the_layer_alone": {"room_above_the_roomiest_site_Å": 3.3, "gap_eV": {"r²SCAN+rVV10": 5.17, "HSE06-D3(BJ)": 6.15}, "band_edges_from_the_vacuum_eV": {"r²SCAN+rVV10": {"highest_filled": -7.35, "lowest_empty": -2.17}, "HSE06-D3(BJ)": {"highest_filled": -8.08, "lowest_empty": -1.93}}, "dipole_e_Å": -0.7}, "binding": {"value": {"quantity": "adsorption energy of the whole precursor, which is negative where it binds", "eV": {"r²SCAN+rVV10": -0.74, "HSE06-D3(BJ)": -0.67, "optB88-vdW": -0.74, "rev-vdW-DF2": -0.52}, "agreement": "The slab's 4 methods with dispersion agree on the sign, and span 0.22 eV, or 30% of r²SCAN+rVV10's value."}, "held_by": "hydrogen bonding of its O to the face's H", "shortest_distances_Å": {"its O to the face's H": 1.98}, "height_of_its_Ru_above_the_undisturbed_layer's_highest_heavy_atom_Å": -2.6, "bader_charge_of_the_bound_molecule_e": -0.05}, "reactions": [{"sort": "addition of the face's O–H to its oxo ligand", "equation": "O–H* + RuO₄ → O–RuO₃(OH)*", "outcome": "DFT converged a saddle, which in the learned potential leads from the whole precursor to the products. On the way in between the inhibitors, the potential found no hump that lay above both its own top of the reaction and a level 1.1 eV under the gas.", "values": [{"quantity": "energy of the saddle, from the layer and the gas apart", "eV": {"r²SCAN+rVV10": 0.55, "HSE06-D3(BJ)": 0.81, "optB88-vdW": 0.51, "rev-vdW-DF2": 0.75}, "agreement": "The slab's 4 methods with dispersion agree on the sign, and span 0.30 eV, or 55% of r²SCAN+rVV10's value."}, {"quantity": "barrier, from the bound precursor to the saddle", "eV": {"r²SCAN+rVV10": 1.29, "HSE06-D3(BJ)": 1.48, "optB88-vdW": 1.25, "rev-vdW-DF2": 1.27}, "agreement": "The slab's 4 methods with dispersion span 0.23 eV, or 18% of r²SCAN+rVV10's value."}, {"quantity": "that top less the same reaction's on the clean face, each from its own reactants apart, in its own cell and at its own best site, which needn't be the same one", "eV": {"r²SCAN+rVV10": -0.09, "HSE06-D3(BJ)": 0.01, "optB88-vdW": -0.02, "rev-vdW-DF2": 0.04}, "agreement": "The slab's 4 methods with dispersion disagree on the sign, and span 0.13 eV, about a value near zero."}, {"quantity": "reaction energy with all the products on the surface, from the layer and the gas apart", "eV": {"r²SCAN+rVV10": 0.25, "HSE06-D3(BJ)": 0.59, "optB88-vdW": 0.21, "rev-vdW-DF2": 0.47}, "agreement": "The slab's 4 methods with dispersion agree on the sign, and span 0.38 eV, or 152% of r²SCAN+rVV10's value."}], "notes": ["HSE06-D3(BJ)'s values are less sure, since the program warned of the products on the surface (dispersion reference change)."], "states": [{"state": "the reaction's top", "energy_eV": 0.55, "lengths_Å": {"H98–O155": 1.13, "Ru153–O97": 2.32, "O97–H98": 1.3}, "height_of_its_Ru_above_the_undisturbed_layer's_highest_heavy_atom_Å": -3.3, "bonded_neighbours_Å": {"O97": "Si79 1.60, Ru153 2.32", "H98": "O155 1.13", "Ru153": "O154 1.68, O156 1.68, O157 1.70, O155 1.81, O97 2.32", "O155": "H98 1.13, Ru153 1.81"}, "bader_charges_e": {"O97": -1.47, "H98": 0.65, "Ru153": 2.46, "O155": -0.83}, "gap_eV": {"r²SCAN+rVV10": 1.1, "HSE06-D3(BJ)": 1.97}, "dipole_e_Å": -0.64}, {"state": "the products on the surface", "energy_eV": 0.25, "lengths_Å": {"H98–O155": 0.97, "Ru153–O97": 2.06, "O97–H98": 1.96}, "height_of_its_Ru_above_the_undisturbed_layer's_highest_heavy_atom_Å": -3.4, "bonded_neighbours_Å": {"O97": "Si79 1.60, Ru153 2.06", "H98": "O155 0.97", "Ru153": "O156 1.68, O154 1.68, O157 1.70, O155 1.90, O97 2.06", "O155": "H98 0.97, Ru153 1.90"}, "bader_charges_e": {"O97": -1.42, "H98": 0.62, "Ru153": 2.49, "O155": -0.92}, "gap_eV": {"r²SCAN+rVV10": 1.27, "HSE06-D3(BJ)": 2.2}, "dipole_e_Å": -0.67}]}, {"sort": "an attack at a C–H bond of the inhibitor's, whose carbon is bonded to C", "equation": "[C₄H₁₀O₂Si]H* + RuO₄ → [C₄H₁₀O₂Si]ORuO₂(OH)*", "outcome": "DFT converged a saddle. On the way in between the inhibitors, the potential found no hump that lay above both its own top of the reaction and a level 1.1 eV under the gas.", "doubts": ["Some of these results are doubtful; see the notes after them."], "values": [{"quantity": "energy of the saddle, from the layer and the gas apart", "eV": {"r²SCAN+rVV10": 0.47, "HSE06-D3(BJ)": 0.42, "optB88-vdW": 0.44, "rev-vdW-DF2": 0.6}, "agreement": "The slab's 4 methods with dispersion agree on the sign, and span 0.18 eV, or 38% of r²SCAN+rVV10's value."}, {"quantity": "barrier, from the bound precursor to the saddle", "eV": {"r²SCAN+rVV10": 1.2, "HSE06-D3(BJ)": 1.09, "optB88-vdW": 1.18, "rev-vdW-DF2": 1.12}, "agreement": "The slab's 4 methods with dispersion span 0.11 eV, or 9% of r²SCAN+rVV10's value."}, {"quantity": "reaction energy with all the products on the surface, from the layer and the gas apart", "eV": {"r²SCAN+rVV10": -1.53, "HSE06-D3(BJ)": -2.24, "optB88-vdW": -1.33, "rev-vdW-DF2": -1.16}, "agreement": "The slab's 4 methods with dispersion agree on the sign, and span 1.08 eV, or 71% of r²SCAN+rVV10's value."}], "notes": ["In HSE06-D3(BJ) the atoms' moments differ much from r²SCAN+rVV10's in the reaction's top."], "states": [{"state": "the reaction's top", "energy_eV": 0.47, "lengths_Å": {"H105–O154": 1.13, "C100–O155": 2.49, "C100–H105": 1.45}, "height_of_its_Ru_above_the_undisturbed_layer's_highest_heavy_atom_Å": -1.3, "bonded_neighbours_Å": {"C100": "H106 1.08, H104 1.09, C101 1.50", "H105": "O154 1.13", "O154": "H105 1.13, Ru153 1.78", "O155": "Ru153 1.74"}, "bader_charges_e": {"C100": -0.09, "H105": 0.4, "O154": -0.77, "O155": -0.72}, "gap_eV": {"r²SCAN+rVV10": 1.43, "HSE06-D3(BJ)": 2.47}, "dipole_e_Å": 0.1}, {"state": "the products on the surface", "energy_eV": -1.53, "lengths_Å": {"H105–O154": 0.97, "C100–O155": 1.43, "C100–H105": 3.6}, "height_of_its_Ru_above_the_undisturbed_layer's_highest_heavy_atom_Å": -1.7, "bonded_neighbours_Å": {"C100": "H106 1.10, H104 1.10, O155 1.43, C101 1.52", "H105": "O154 0.97", "O154": "H105 0.97, Ru153 1.87", "O155": "C100 1.43, Ru153 1.86"}, "bader_charges_e": {"C100": 0.49, "H105": 0.58, "O154": -0.94, "O155": -0.94}, "gap_eV": {"r²SCAN+rVV10": 1.68, "HSE06-D3(BJ)": 3.14}, "dipole_e_Å": -0.74}], "positions_Å": {"the reaction's top": "C100 13.27 -3.53 18.71; C101 13.24 -2.04 18.93; H104 13.80 -4.13 19.45; H105 11.93 -3.74 19.22; H106 13.42 -3.85 17.69; Ru153 10.44 -5.51 19.17; O154 10.93 -3.90 19.75; O155 11.93 -5.57 18.26; O156 10.46 -6.63 20.42; O157 9.10 -5.39 18.14"}, "notes_on_the_results": {"doubts": ["Its saddle wasn't followed down to the reactants and the products."]}}], "rates": {"celsius": [150, 250, 350], "gas_pressure_Pa": 10, "log10_collisions_with_a_site_per_second": [4.3, 4.3, 4.2], "the_whole_molecule": {"vibrations": "estimated", "entropy_of_adsorption_J_per_mol_K_at_250_C_and_1_bar": -141, "desorption": {"log10_prefactor_per_second_at_250_C": 15.4, "arrhenius_activation_energy_eV_at_250_C": {"r²SCAN+rVV10": 0.62, "rev-vdW-DF2": 0.41, "optB88-vdW": 0.63, "HSE06-D3(BJ)": 0.56}, "log10_rate_constant_per_second": {"r²SCAN+rVV10": [7.9, 9.4, 10.3], "rev-vdW-DF2": [10.5, 11.5, 12.1], "optB88-vdW": [7.9, 9.4, 10.3], "HSE06-D3(BJ)": [8.8, 10.1, 10.9], "spread": [2.6, 2.1, 1.8]}}, "log10_share_of_sites_taken_if_it_did_not_react": {"r²SCAN+rVV10": [-3.6, -5.1, -6.1], "rev-vdW-DF2": [-6.2, -7.2, -7.9], "optB88-vdW": [-3.6, -5.1, -6.1], "HSE06-D3(BJ)": [-4.5, -5.8, -6.7], "spread": [2.6, 2.1, 1.8]}}, "reactions": [{"equation": "O–H* + RuO₄ → O–RuO₃(OH)*", "note": "By r²SCAN+rVV10 at 150 °C its product mostly falls back, so its rate rests on the assumed further step, and would be higher if that is quicker.", "vibrations": "from the clean face and estimated", "over_its_transition_state_from_the_bound_molecule": {"log10_prefactor_per_second_at_250_C": 11.2, "log10_rate_constant_per_second": {"r²SCAN+rVV10": [-2.4, 0.2, 2.0], "rev-vdW-DF2": [-2.1, 0.4, 2.1], "optB88-vdW": [-1.9, 0.6, 2.3], "HSE06-D3(BJ)": [-4.7, -1.7, 0.4], "spread": [2.8, 2.3, 1.9]}}, "log10_rate_per_site_per_second_if_it_were_the_only_reaction": {"r²SCAN+rVV10": [-16.0, -15.3, -14.7], "rev-vdW-DF2": [-18.7, -17.5, -16.6], "optB88-vdW": [-15.5, -14.9, -14.4], "HSE06-D3(BJ)": [-20.0, -18.5, -17.5], "spread": [4.5, 3.6, 3.1]}}, {"equation": "[C₄H₁₀O₂Si]H* + RuO₄ → [C₄H₁₀O₂Si]ORuO₂(OH)*, where the inhibitor's group is in square brackets", "vibrations": "calculated and estimated", "over_its_transition_state_from_the_bound_molecule": {"log10_prefactor_per_second_at_250_C": 11.6, "arrhenius_activation_energy_eV_at_250_C": {"r²SCAN+rVV10": 1.07, "rev-vdW-DF2": 0.99, "optB88-vdW": 1.05, "HSE06-D3(BJ)": 0.96}, "log10_rate_constant_per_second": {"r²SCAN+rVV10": [-1.2, 1.2, 2.9], "rev-vdW-DF2": [-0.2, 2.0, 3.6], "optB88-vdW": [-0.9, 1.5, 3.1], "HSE06-D3(BJ)": [0.2, 2.4, 3.8], "spread": [1.4, 1.2, 0.9]}}, "log10_reverse_rate_constant_per_second": {"r²SCAN+rVV10": [-10.0, -5.8, -2.9], "rev-vdW-DF2": [-7.2, -3.4, -0.9], "optB88-vdW": [-7.3, -3.5, -1.0], "HSE06-D3(BJ)": [-17.9, -12.1, -8.2], "spread": [10.7, 8.7, 7.3]}, "log10_chance_that_a_colliding_molecule_reacts_before_it_leaves": {"r²SCAN+rVV10": [-9.1, -8.1, -7.4], "rev-vdW-DF2": [-10.7, -9.4, -8.6], "optB88-vdW": [-8.8, -7.9, -7.2], "HSE06-D3(BJ)": [-8.6, -7.7, -7.0], "spread": [2.1, 1.7, 1.6]}, "log10_rate_per_site_per_second_if_it_were_the_only_reaction": {"r²SCAN+rVV10": [-4.8, -3.9, -3.2], "rev-vdW-DF2": [-6.4, -5.2, -4.4], "optB88-vdW": [-4.5, -3.6, -3.0], "HSE06-D3(BJ)": [-4.3, -3.4, -2.8], "spread": [2.1, 1.8, 1.6]}}]}, "notes_on_the_results": {"doubts": ["D3's coefficients for Ru switch near these structures, by a step of about 0.10 eV for each such atom, so HSE06-D3(BJ)'s values are less sure."]}}, "run_times": ["annealing of the layer with the learned potential PET-MAD and D3(BJ), 2 runs (152 to 169 atoms): 1,009 to 1,497 s each on 16 vCPUs (AMD EPYC).", "search for the precursor's poses on the layer with the learned potential PET-MAD and D3(BJ), 2 runs (157 to 174 atoms): 966 to 1,140 s each on 16 vCPUs (AMD EPYC, Intel Xeon).", "search for the precursor's reaction in the layer with the learned potential PET-MAD and D3(BJ), 4 runs (157 to 174 atoms): 2,928 to 3,171 s each on 16 vCPUs (AMD EPYC, Intel Xeon).", "r²SCAN+rVV10 relaxation of a molecule in the DFT code, with the learned potential PET-MAD choosing the steps (5 atoms): 27 s on 8 vCPUs (AMD EPYC).", "r²SCAN+rVV10 single point of a molecule in the DFT code, with a search for lower electronic states (5 atoms): 35 s on 8 vCPUs (AMD EPYC).", "r²SCAN+rVV10 relaxation, with the learned potential PET-MAD choosing the steps, 20 runs (152 to 174 atoms): 23 to 301 s each on 16 vCPUs (AMD EPYC, Intel Xeon).", "anneals by molecular dynamics, and relaxations with a learned potential, and not DFT, 8 runs (157 to 174 atoms): 146 to 204 s each on one shared H100.", "r²SCAN+rVV10 single point, with a search for lower electronic states, 12 runs (152 to 174 atoms): 56 to 502 s each on 16 vCPUs (AMD EPYC, Intel Xeon).", "r²SCAN+rVV10 search for a saddle in the DFT code, with the learned potential PET-MAD choosing the steps, 8 runs (157 to 174 atoms): 126 to 379 s each on 16 vCPUs (AMD EPYC, Intel Xeon).", "rev-vdW-DF2 single point, with a search for lower electronic states, 2 runs (152 to 169 atoms): 37 to 120 s each on 16 vCPUs (AMD EPYC, Intel Xeon).", "optB88-vdW single point, with a search for lower electronic states, 2 runs (152 to 169 atoms): 50 to 120 s each on 16 vCPUs (AMD EPYC, Intel Xeon).", "HSE06-D3(BJ) single point, with a search for lower electronic states, 2 runs (152 to 169 atoms): 236 to 278 s each on 16 vCPUs (AMD EPYC).", "rev-vdW-DF2 single point of a molecule in the DFT code, with a search for lower electronic states (5 atoms): 14 s on 8 vCPUs (AMD EPYC).", "optB88-vdW single point of a molecule in the DFT code, with a search for lower electronic states (5 atoms): 13 s on 8 vCPUs (AMD EPYC).", "HSE06-D3(BJ) single point of a molecule in the DFT code, with a search for lower electronic states (5 atoms): 16 s on 8 vCPUs (AMD EPYC).", "rev-vdW-DF2 single points on 5 structures in the DFT code, with a search for lower electronic states, 2 runs (157 to 174 atoms): 343 to 366 s each on 16 vCPUs (AMD EPYC).", "optB88-vdW single points on 5 structures in the DFT code, with a search for lower electronic states, 2 runs (157 to 174 atoms): 347 to 729 s each on 16 vCPUs (AMD EPYC, Intel Xeon).", "HSE06-D3(BJ) single points on 5 structures in the DFT code, with a search for lower electronic states, 2 runs (157 to 174 atoms): 2,488 to 3,613 s each on 16 vCPUs (AMD EPYC).", "r²SCAN+rVV10 force constants by finite differences in the DFT code, 4 runs (152 to 174 atoms): 222 to 609 s each on 16 vCPUs (AMD EPYC).", "r²SCAN+rVV10 force constants by finite differences in the DFT code (5 atoms): 96 s on 8 vCPUs (AMD EPYC)."]}